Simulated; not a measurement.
{"formula": "MgCr2V2S8", "space_group": "Imm2", "property": "refractive index and optical absorption", "method": {"name": "r²SCAN by independent particles, moved to HSE06's gap, without excitons, local fields, phonons or spin–orbit coupling", "program": "dft", "known_error": "We have no test on magnets, and in our tests on 54 other crystals with direct gaps over 1.2 eV, it missed the refractive index measured below the gap by 3% on average."}, "notes": ["HSE06 can open a false gap in a magnetic chalcogenide, pnictide or intermetallic compound of V, Cr, Fe, Co or Ni that is really a metal, or make a real gap far too wide: in one of our tests three times the measured one.", "The onsets share the error of HSE06's gap. In our tests on 44 magnetic insulators of 3d metals, HSE06 missed the measured gap, mostly an edge of absorption, by 0.7 eV on average, and was usually too wide.", "Coordinates of k are in the reciprocal axes of the conventional cell.", "The remaining notes are on the crystal's structure and ground state.", "r²SCAN can choose the wrong magnetic order, or give one to a crystal that really has none."], "caution": "Some of these results are doubtful; see the notes after them.", "structure": {"cell": {"a": 6.93, "b": 7.131, "c": 9.887}, "sites": [["Mg", "2a", 0, 0, 0], ["Cr", "4d", 0, 0.2447, 0.3695], ["V", "4c", 0.217, 0, 0.6018], ["S", "4c", 0.2405, 0, 0.3719], ["S", "4c", 0.2734, 0, 0.853], ["S", "4d", 0, 0.2437, 0.6154], ["S", "4d", 0, 0.2818, 0.1286]], "relaxed_in": "r²SCAN", "starting_structure": "a calculated one from the Materials Project"}, "values": {"refractive_index_at_long_wavelengths": 3.37, "electronic_permittivity": 11.3, "refractive_index_at_589_nm": 3.2, "refractive_index_at_589_nm_by_polarisation": {"along a": 3.09, "along b": 3.36, "along c": 3.22}, "birefringence_at_long_wavelengths": 0.428, "birefringence_at_589_nm": 0.272, "abbe_number": null, "onset_of_direct_absorption_at_1_per_μm_eV": 0.79, "onset_above_band_gap_eV": 0.04, "onset_of_direct_absorption_at_10_per_μm_eV": 1.06, "direct_absorption_at_589_nm_per_μm": 19, "efficiency_of_an_ideal_solar_cell_0.5_μm_thick_by_direct_absorption_percent": 23.8}, "ground_state": {"method": "r²SCAN", "program": "dft", "energy_above_hull_meV_per_atom": 45, "magnetic_order": "ferromagnetic"}, "notes_on_the_results": {"notes": ["Every transition is moved up by 0.47 eV, which makes the least direct gap 0.79 eV, as in HSE06. The band gap in HSE06 is 0.75 eV, and without phonons nothing is absorbed between the two.", "The transition across r²SCAN's least direct gap, at the zone-boundary point k = (0.5, 0.5, 0), is weak: its Kane energy 2|p|²/m is 0.05 eV, as a mean over polarisations (0.14 along a, 0.00 along b and 0.00 along c). The first transition at that point whose mean Kane energy is 1 eV or more lies 2.08 eV higher.", "Some polarisation reaches 1 per μm at 0.79 eV, and at 0.92 eV all of them do, a spread of 0.14 eV. By axis, it is first reached at 0.79 eV along a, 0.92 eV along b and 0.84 eV along c.", "Up to 8 eV, the mean ε₂, smoothed, has peaks of 5.5 at 1.1 eV, 6.3 at 1.9 eV and 9.8 at 4.5 eV.", "Light of 589 nm lies above the direct gap, so the index there is the real part of a complex one, which we haven't tested and which can change fast with the wavelength. The mean index doesn't rise from 656 nm to 486, where it is 3.28 and 3.23, so it has no Abbe number.", "Sunlight (AM1.5G) offers 57.6 mA/cm² above the band gap of 0.75 eV, of which a film 500 nm thick on a mirror, with no reflection at its front, absorbs 54.9. With only the radiative loss of a perfect absorber with that gap, a film's efficiency would be 23.8%. That is as uncertain as the absorption near the edge.", "The shift exceeds the gap that it corrects, so the strength of the absorption near the edge is uncertain. Where that absorption is strong, the index is uncertain too, even at long wavelengths. In a magnet one shift for all transitions is crude, and those within an ion's own shell, which colour many such crystals, are missing.", "The remaining notes are on the crystal's structure and ground state.", "Calculated moments can open a gap as narrow as this crystal's in one that is really a metal, as r²SCAN's do in TaSe₂, though a real gap may also be wider."]}, "run_times": {"this_property": ["HSE06 single point with band energies, 2 runs (13 atoms, 3×3×3 k-mesh, spin-polarised): 60 s (bands at 4 k-points) and 62 s (bands at 7 k-points) on 16 vCPUs (AMD EPYC).", "PBEsol+U single point, 6 runs (13 atoms, 16 k-points, spin-polarised): 11 to 33 s each on 4 vCPUs (AMD EPYC), summing to 1.8 min.", "PBEsol+U search for the lowest filling of the orbitals (13 atoms, 16 k-points, spin-polarised, light settings): 3.0 min on 4 vCPUs (AMD EPYC).", "PBEsol+U single point, 2 runs (13 atoms, 16 k-points, spin-polarised): 16 s to 2.1 min each on 4 vCPUs (AMD EPYC).", "HSE06 single point with band energies (13 atoms, 3×3×3 k-mesh, bands at 7 k-points, spin-polarised): 5.1 min on 16 vCPUs (AMD EPYC).", "r²SCAN single point with independent-particle optics, 2 runs (13 atoms, 180 k-points, spin-polarised): 48 s (1 k-point for the optics, 37 empty bands) and 6.1 min (69 empty bands) on 16 vCPUs (AMD EPYC).", "Together these used 4.2 vCPU-hours."]}}